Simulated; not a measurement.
{"formula": "Sr2CoO4", "space_group": "P1", "property": "orbital make-up of the electronic states", "method": {"name": "r²SCAN+U (U = 2.3 eV on Co), with Löwdin's projections of the states", "program": "our DFT code", "known_error": "In our tests on eleven compounds of Cr to Ni, VASP's U, which acts on other orbitals than our DFT code's, gave the d states 1 to 9 points more of the valence edge, in one made the lowest empty state another band's, and moved the d states' centre up by up to 0.4 eV and the anion's p down by up to 0.6 in the five where those were compared, while another choice of orbitals often changes a share by 10 to 60% of itself."}, "notes": ["Our DFT code projects the states on free atoms' orbitals, made orthogonal by Löwdin's method, and our own script averages over energy, so counts and shares are approximate.", "A shell's centre is the mean energy of the middle 80% of its filled states, over all its element's atoms, and its marks are the means around their 10% and 90% points. Its count includes its share of the bonds, so a formally empty shell has one too.", "What a shell has below the lowest energy that is counted, as in the 2s bands of N, O and F, is left out, so its count can be short.", "Energies are from the valence-band top, and states are counted down to −12 eV. A shell may have gaps between its marks, so its centre is a mean and needn't be a level. Weight in a distant band can pull a mark far out, and the centre too.", "The U lowers the filled states of the shell that it acts on and raises the empty ones, so these figures depend on its size.", "The shares of the highest filled and the lowest empty state are means over any states that are degenerate with them. Those within 0.3 eV can differ, since a flatter band nearby can outweigh that state.", "The rest of the states lies in shells that aren't named, such as most elements' outer s, or in no orbital, as between the atoms. Most metals' empty p shells aren't projected on, so their neighbours' counts and shares take in part of that weight.", "The empty d shell of Sr is projected on for the shares, and not for the counts.", "The d shell of Sr is wide enough to take in part of the neighbours' states, so its weight in the filled states can be too high.", "The remaining notes are on the crystal's structure and ground state.", "In our tests on oxides, the gap in r²SCAN with a U missed measured ones by 0.5 eV on average, and was about as often too wide as too narrow.", "r²SCAN+U can choose the wrong magnetic order, or give one to a crystal that really has none."], "caution": "The crystal's structure or ground state is in some doubt; see the notes after the results.", "structure": {"cell": {"a": 6.787, "b": 7.629, "c": 8.618, "alpha": 116.26, "beta": 97.53, "gamma": 106.34}, "sites": [["Sr", "1a", 0, 0, 0], ["Sr", "1a", -0.0017, 0.2558, 0.5048], ["Sr", "1a", -0.0012, 0.7472, 0.5034], ["Sr", "1a", 0.5711, 0.9616, 0.6463], ["Sr", "1a", 0.5715, 0.214, 0.1421], ["Sr", "1a", 0.5699, 0.4699, 0.6473], ["Sr", "1a", 0.5711, 0.7139, 0.1434], ["Sr", "1a", 0.9984, 0.4983, 0.9988], ["Co", "1a", 0.2847, 0.9825, 0.3227], ["Co", "1a", 0.285, 0.2317, 0.8213], ["Co", "1a", 0.2848, 0.4829, 0.3243], ["Co", "1a", 0.285, 0.7337, 0.8254], ["O", "1a", 0.286, 0.9666, 0.8237], ["O", "1a", 0.2844, 0.7148, 0.3202], ["O", "1a", 0.2849, 0.8565, 0.0715], ["O", "1a", 0.285, 0.1159, 0.5893], ["O", "1a", 0.2852, 0.2475, 0.3208], ["O", "1a", 0.2848, 0.347, 0.052], ["O", "1a", 0.284, 0.4989, 0.8235], ["O", "1a", 0.2849, 0.6109, 0.5804], ["O", "1a", 0.5896, 0.1005, 0.4064], ["O", "1a", 0.6028, 0.3528, 0.902], ["O", "1a", 0.6021, 0.6003, 0.3997], ["O", "1a", 0.6036, 0.8523, 0.9057], ["O", "1a", 0.9675, 0.3614, 0.242], ["O", "1a", 0.9665, 0.6146, 0.7454], ["O", "1a", 0.98, 0.8733, 0.2546], ["O", "1a", 0.9671, 0.112, 0.7421]], "relaxed_in": "r²SCAN+U (U = 2.3 eV on Co)", "starting_structure": "a calculated one from the Materials Project"}, "values": {"filled_shells": {"Co 3d": {"electrons_per_atom": 6.8, "centre_eV": -5.2, "lower_mark_eV": -7.2, "upper_mark_eV": -1.9}, "O 2p": {"electrons_per_atom": 5.1, "centre_eV": -2.36, "lower_mark_eV": -5.2, "upper_mark_eV": -0.9}}, "shares_within_0.3_eV_of_the_valence_band_top_percent": {"O 2p": 76, "Co 3d": 18, "Sr 4d": 2, "the rest": 4}, "shares_within_0.3_eV_of_the_conduction_band_bottom_percent": {"Co 3d": 51, "O 2p": 43, "Sr 4d": 3, "the rest": 3}, "shares_of_the_highest_filled_state_percent": {"O 2p": 77, "Co 3d": 18, "Sr 4d": 1, "the rest": 4}, "shares_of_the_lowest_empty_state_percent": {"O 2p": 65, "Co 3d": 25, "Sr 4d": 3, "the rest": 6}, "other_spins_edge_below_the_valence_band_top_eV": 0.52, "other_spins_edge_above_the_conduction_band_bottom_eV": 0.04, "top_and_bottom_have_opposite_spins": false}, "ground_state": {"method": "r²SCAN+U", "program": "our DFT code", "energy_above_hull_meV_per_atom": 3, "magnetic_order": "ferromagnetic", "kind_of_order_is_decided_in_this_method": false}, "notes_on_the_results": {"notes": ["The remaining notes are on the crystal's structure and ground state.", "The magnetic order is undecided, since the lowest states are too close to rank with confidence.", "The gap depends on the order: in r²SCAN+U and on the same k-points, another state, with opposed spins and no net moment, has a gap that is 0.13 eV wider.", "The electrons with a U may settle in several states, and this is the lowest that a search found in this cell."]}, "run_times": {"this_property": ["Our DFT code, r²SCAN+U single point with density of states, 2 runs (28 atoms, 100 k-points, 648-point k-mesh for the density of states, spin-polarised): 12 to 23 min each on 16 vCPUs (Intel Xeon).", "Of these, the runs added for the analysis of the shells (methods run: r²SCAN+U) used 3.3 vCPU-hours.", "Of these, the runs added for the analysis of the band edges (methods run: r²SCAN+U) used 6.1 vCPU-hours.", "A calculation may also rest on runs that weren't added for it."]}}